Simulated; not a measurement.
{"formula": "Fe3O4", "space_group": "Fd-3m", "property": "the elastic constants, and the bulk, shear and Young's moduli, in a hybrid", "method": {"name": "small strains in a hybrid, starting from the crystal as relaxed in r²SCAN0", "program": "dft", "run_in": "r²SCAN0", "in_general": "The crystal is strained slightly along each independent direction, in the hybrid that relaxed it and its own magnetic order. Each cell's atoms are relaxed on a coarse k-mesh, and r²SCAN's change of stress on a fine one corrects for that, except in a magnetic or correlated insulator, or where a strain nearly closes r²SCAN's gap. The moduli are Hill's means at 0 K. The DFT code relaxes the crystal and each strained cell's atoms, and gives the stresses. Our own scripts combine them and fit the constants."}, "caution": "Some of these results are doubtful; see the notes after them.", "values": {"bulk_modulus_in_GPa": null, "shear_modulus_in_GPa": null, "Young's_modulus_in_GPa": null}, "structure": {"origin_choice": 2, "cell": {"a": 8.387}, "sites": [["Fe", "8a", 0.125, 0.125, 0.125], ["Fe", "16d", 0.5, 0.5, 0.5], ["O", "32e", 0.2546, 0.2546, 0.2546]], "relaxed_in": "r²SCAN0", "starting_structure": "a measured one from the Crystallography Open Database"}, "notes_on_the_results": {"notes": ["There are no reliable elastic constants in r²SCAN0. A strained cell lies 1.0 meV per atom lower than it would if its stress were linear in the strain, so the stresses give no reliable elastic constants. That can happen where a strain lets an open shell's orbitals or spins settle into another state, or where the crystal is near an instability.", "A linear fit to the stresses all the same gives, in GPa, C₁₁ = 255, C₁₂ = 180, C₄₄ = 75.3 (atoms relaxed under strains of about 1%, averaged over magnetic domains). Hill's mean of those gives a bulk modulus of 205 GPa and a shear modulus of 56.9 GPa. These numbers may be far off, and don't count as results."]}, "run_times": {"this_calculation": ["r²SCAN0 relaxation in a fixed cell for the elastic constants, 7 runs (14 atoms, 75 k-points, spin-polarised): from 6.2 min (3 steps) to 54 min (10 steps) on 16 vCPUs, summing to 2.9 h."]}}